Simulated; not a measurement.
{"material": "amorphous SiO₂/largely crystalline HfO₂ with an oxide layer of 50% Ga and 50% Sc, at 3.6×10¹⁴ cations/cm²", "family": "thinner and thicker dipole layers between amorphous silica and largely crystalline hafnia", "design": {"dopant": "Sc", "codopant": "Ga", "share": 50, "cations": 4}, "added_cations_1e14_per_cm2": {"Ga": 1.81, "Sc": 1.81}, "method": "Learned potentials made this structure. NEP89 quenched the two films, and PET-MAD relaxed them, and then, with every mass set to 25 u, melted the middle of the stack at 5000 K, held it at 3200 K for 4.5 ps, cooled it to 1400 K in 9 ps and then to 100 K, and relaxed it. r²SCAN at 500 eV (PAW, Γ point, dipole correction) then relaxed it for up to 12 steps, towards 0.12 eV/Å. Atoms tagged 0 stayed where the potentials put them, and those tagged 2 moved as one body. The undoped stacks' and crystalline oxides' values were calculated beforehand in the DFT code, with the same PAW files. A threshold shift is the vacuum step of a blank, which is the same stack with a layer of HfO₂, less this stack's. The blank's layer has as many cations as this one. What HSE06 adds to the blank is taken from a blank with eight. No cell was tested for whether bonds still join the silica to the hafnia.", "check_against_measurements": "At this dose the method failed its check. With La, Al and Y, mean shifts from the blank were 0.165 V off, where predicting no shift gives 0.166, though the three came out in the measured order. From the stack with no layer, which wasn't the check's zero, they were 0.05 V off. The measured values were interpolated or scaled from other doses, and the other elements and quantities are unchecked at this one. No measured shift was compared for Ga. Measured with Sc alone, in other stacks: −0.05 V for a whole film of its oxide, with fixed charge taken out (Adachi et al., ECS Transactions 11(4), 157, 2007).", "limits": "There is no silicon channel, gate metal or fixed charge, and the layer was put at the interface by hand. The potentials have no explicit long-range electrostatics. PET-MAD's energies favour large dipoles more than r²SCAN's do, so it probably exaggerates differences between layers. The slab's free faces can set its gap. The melt's height is fixed by an assumed volume for each oxide, which the added thickness mostly repeats.", "note": "This is one small glass. Its step scatters from glass to glass by 0.6 to 1.2 V, depending on the layer, so only the mean of many is a prediction. A state's shares are as the DFT code divides it among the atoms, and another division would give other shares.", "zero_of_the_shifts": "The blank only adds HfO₂ to HfO₂, which should shift nothing, yet its vacuum step lies 0.21 ± 0.05 V from that of the stack with no layer, for an unknown cause. So the zero of these shifts is unsure by about that much, and those from the blank were mostly more negative than the measured ones. This layer's mean shift is negative from the blank and positive from the stack with no layer, so the calculation doesn't show which way it moves a threshold.", "threshold_shift_of_all_cells_V": {"mean": -0.055, "standard_error": 0.077, "cells": 127, "mean_from_the_stack_with_no_layer": 0.153}, "r2SCAN": {"vacuum_step_hafnia_less_silica_eV": -1.497, "slab_gap_eV": 3.955, "highest_filled_state_shares": {"Si": 0.0, "O": 0.94, "Hf": 0.06, "Ga": 0.0, "Sc": 0.0}, "lowest_empty_state_shares": {"Si": 0.01, "O": 0.42, "Hf": 0.55, "Ga": 0.02, "Sc": 0.0}, "threshold_shift_V": 0.316, "largest_force_left_eV_per_angstrom": 0.055, "dopants": {"Ga": {"effective_coordination_number": 4.64, "oxygen_bond_angstrom": 1.911, "share_of_its_oxygens_on_Si": 0.1, "share_of_its_oxygens_on_Hf": 1.0}, "Sc": {"effective_coordination_number": 5.04, "oxygen_bond_angstrom": 2.084, "share_of_its_oxygens_on_Si": 0.56, "share_of_its_oxygens_on_Hf": 0.56}}, "Si_O_Si_bridges": 40, "oxygens_on_one_Si": 16, "O_O_bonds": 0}, "structure_from_the_learned_potentials": {"cell_angstrom": [10.5, 10.5, 27.0], "elements": "Si O O O O O O O O O Si Si O Si O O O O O Si O O Si Si Si O O Si O O O O O Si Si Si Si O O O Si O Si O O Si O Si O O O O O O O Si Si O O Si O Si Si O O Si O O O O O Si Hf Hf O Hf Hf O O O Hf O Hf O O O O O O O O O O O Hf Hf O O O O O O O O O O O Hf O O O Hf O Hf Hf O Hf O O Hf O Hf Hf O O Hf O O Hf O O Hf Hf O Hf O O O Hf O Hf O O Hf O O Ga O O O O Sc Sc Ga", "tags": "0100100000001111101000011001101000111101010101101010101100100110000111101112121222122222222111221122211212211212121112121222111221112121111212211111111111", "positions_angstrom": [[1.001, 0.464, 6.119], [0.422, 9.096, 9.944], [0.733, 9.462, 5.493], [10.414, 1.648, 5.778], [2.409, 7.696, 10.809], [9.079, 9.995, 8.457], [3.467, 5.588, 7.332], [7.79, 6.24, 5.131], [2.524, 7.428, 5.506], [0.857, 7.606, 7.444], [3.625, 1.691, 6.583], [9.263, 5.832, 5.714], [8.761, 1.432, 16.631], [3.725, 7.937, 14.95], [6.141, 1.554, 12.34], [6.419, 4.09, 11.433], [7.025, 6.465, 11.531], [1.061, 4.887, 7.681], [2.037, 0.108, 12.102], [0.24, 6.236, 8.074], [2.949, 3.075, 7.07], [9.174, 3.035, 7.811], [0.988, 7.881, 5.842], [7.716, 5.054, 11.036], [2.503, 4.161, 11.03], [4.939, 6.402, 5.183], [7.831, 2.153, 5.753], [1.291, 1.469, 11.586], [0.213, 6.488, 9.637], [4.55, 7.909, 7.264], [5.136, 2.036, 9.948], [6.599, 3.22, 7.811], [0.977, 0.293, 7.725], [2.572, 4.368, 7.944], [6.316, 3.94, 14.792], [0.09, 10.419, 9.08], [10.473, 5.616, 12.297], [7.345, 8.951, 10.337], [10.41, 6.859, 5.122], [2.984, 8.736, 13.772], [3.802, 6.824, 6.298], [7.709, 2.409, 10.105], [9.294, 2.764, 6.187], [8.013, 4.87, 9.466], [5.089, 1.95, 5.915], [6.294, 7.821, 10.844], [2.867, 4.339, 9.488], [7.906, 3.385, 8.788], [2.439, 2.552, 11.182], [3.947, 0.714, 7.816], [2.78, 7.188, 16.112], [9.305, 6.053, 7.338], [0.349, 1.102, 10.246], [6.349, 5.993, 7.293], [1.079, 4.734, 11.511], [6.307, 2.414, 11.015], [7.565, 9.588, 8.787], [6.233, 4.165, 5.356], [0.097, 7.199, 11.968], [6.339, 5.727, 5.687], [6.504, 0.295, 8.561], [4.958, 0.608, 9.117], [0.836, 7.676, 10.579], [2.498, 0.951, 5.672], [7.126, 8.416, 7.768], [6.422, 2.822, 6.224], [9.533, 4.225, 5.462], [9.039, 4.929, 11.909], [5.597, 7.144, 9.554], [3.618, 5.033, 11.809], [4.432, 9.985, 10.134], [5.906, 7.376, 7.998], [1.828, 2.85, 17.677], [9.125, 2.989, 17.712], [10.433, 10.235, 14.49], [8.955, 6.873, 21.45], [5.461, 8.313, 17.722], [1.951, 8.127, 19.865], [3.737, 9.249, 18.2], [1.954, 0.152, 20.06], [3.704, 9.539, 20.349], [5.453, 8.127, 19.867], [5.155, 5.705, 12.701], [0.207, 5.723, 21.873], [3.703, 2.916, 21.82], [8.954, 5.4, 20.064], [0.204, 8.163, 21.822], [5.452, 2.876, 19.864], [7.2, 2.915, 21.82], [7.203, 8.165, 21.825], [3.705, 0.476, 21.874], [5.182, 7.932, 12.02], [4.977, 6.477, 17.498], [9.66, 3.919, 15.828], [3.704, 4.288, 20.349], [0.204, 9.538, 20.352], [0.296, 1.631, 18.112], [5.66, 1.021, 16.579], [0.204, 2.915, 21.818], [7.203, 0.476, 21.878], [1.954, 2.878, 19.864], [7.202, 9.06, 18.276], [0.28, 4.152, 18.265], [3.704, 5.725, 21.876], [3.904, 0.742, 14.614], [8.953, 8.127, 19.867], [5.456, 0.152, 20.06], [10.352, 0.305, 16.591], [8.96, 9.29, 16.333], [5.453, 5.402, 20.06], [8.064, 6.503, 16.937], [7.203, 9.538, 20.354], [0.26, 7.095, 17.152], [1.955, 6.872, 21.447], [5.382, 2.648, 17.727], [0.15, 5.276, 13.876], [6.012, 0.931, 14.304], [8.953, 0.151, 20.064], [2.161, 4.158, 15.885], [5.454, 1.623, 21.447], [7.254, 5.215, 14.481], [8.954, 1.623, 21.449], [5.453, 6.873, 21.45], [7.202, 5.726, 21.874], [3.669, 4.129, 18.121], [0.699, 3.396, 14.653], [4.775, 8.881, 15.802], [0.204, 0.476, 21.874], [1.955, 1.625, 21.447], [7.252, 10.007, 14.081], [0.181, 9.432, 18.239], [1.776, 8.287, 17.624], [7.202, 4.289, 20.349], [4.442, 6.521, 14.461], [0.205, 4.288, 20.348], [3.467, 1.619, 17.67], [7.199, 3.557, 18.166], [8.983, 7.471, 14.203], [9.012, 7.995, 17.776], [1.956, 5.403, 20.057], [8.961, 5.9, 15.294], [3.7, 8.166, 21.819], [8.953, 2.877, 19.865], [3.81, 5.324, 16.42], [5.406, 4.031, 16.181], [2.019, 9.835, 16.296], [8.842, 9.246, 14.464], [0.702, 2.132, 12.995], [1.206, 1.778, 15.742], [5.109, 4.046, 13.732], [7.058, 2.548, 14.776], [1.888, 0.08, 14.196], [3.441, 9.108, 11.612], [3.838, 0.223, 16.464]]}, "structure_after_r2SCAN": {"cell_angstrom": [10.5, 10.5, 27.0], "elements": "Si O O O O O O O O O Si Si O Si O O O O O Si O O Si Si Si O O Si O O O O O Si Si Si Si O O O Si O Si O O Si O Si O O O O O O O Si Si O O Si O Si Si O O Si O O O O O Si Hf Hf O Hf Hf O O O Hf O Hf O O O O O O O O O O O Hf Hf O O O O O O O O O O O Hf O O O Hf O Hf Hf O Hf O O Hf O Hf Hf O O Hf O O Hf O O Hf Hf O Hf O O O Hf O Hf O O Hf O O Ga O O O O Sc Sc Ga", "tags": "0100100000001111101000011001101000111101010101101010101100100110000111101112121222122222222111221122211212211212121112121222111221112121111212211111111111", "positions_angstrom": [[1.001, 0.464, 6.119], [0.4, 9.081, 9.952], [0.733, 9.462, 5.493], [10.414, 1.648, 5.778], [2.455, 7.672, 10.652], [9.079, 9.995, 8.457], [3.467, 5.588, 7.332], [7.79, 6.24, 5.131], [2.524, 7.428, 5.506], [0.857, 7.606, 7.444], [3.625, 1.691, 6.583], [9.263, 5.832, 5.714], [8.814, 1.126, 16.501], [3.751, 7.734, 14.848], [6.266, 1.355, 12.253], [6.548, 3.979, 11.492], [7.077, 6.401, 11.498], [1.061, 4.887, 7.681], [2.097, 0.047, 12.042], [0.24, 6.236, 8.074], [2.949, 3.075, 7.07], [9.174, 3.035, 7.811], [0.988, 7.881, 5.842], [7.795, 4.998, 11.055], [2.602, 4.107, 11.022], [4.939, 6.402, 5.183], [7.831, 2.153, 5.753], [1.346, 1.416, 11.542], [0.178, 6.481, 9.64], [4.55, 7.909, 7.264], [5.166, 2.027, 9.954], [6.599, 3.22, 7.811], [0.977, 0.293, 7.725], [2.572, 4.368, 7.944], [6.15, 3.666, 14.575], [0.095, 10.402, 9.069], [10.59, 5.59, 12.291], [7.368, 8.923, 10.328], [10.41, 6.859, 5.122], [3.002, 8.528, 13.671], [3.802, 6.824, 6.298], [7.761, 2.357, 10.064], [9.294, 2.764, 6.187], [8.042, 4.849, 9.48], [5.089, 1.95, 5.915], [6.342, 7.771, 10.842], [2.875, 4.231, 9.466], [7.906, 3.385, 8.788], [2.527, 2.508, 11.248], [3.947, 0.714, 7.816], [2.805, 6.99, 16.002], [9.305, 6.053, 7.338], [0.406, 1.089, 10.205], [6.349, 5.993, 7.293], [1.192, 4.716, 11.512], [6.386, 2.315, 10.998], [7.565, 9.588, 8.787], [6.233, 4.165, 5.356], [0.237, 7.174, 11.982], [6.339, 5.727, 5.687], [6.504, 0.295, 8.561], [4.964, 0.607, 9.111], [0.873, 7.66, 10.542], [2.498, 0.951, 5.672], [7.126, 8.416, 7.768], [6.422, 2.822, 6.224], [9.533, 4.225, 5.462], [9.134, 4.915, 11.917], [5.622, 7.124, 9.553], [3.752, 5.024, 11.674], [4.465, 9.963, 10.113], [5.906, 7.376, 7.998], [1.921, 2.593, 17.527], [9.205, 2.723, 17.54], [10.518, 10.006, 14.312], [9.075, 6.6, 21.298], [5.581, 8.066, 17.58], [2.072, 7.855, 19.714], [3.87, 9.037, 18.069], [2.075, -0.12, 19.908], [3.824, 9.267, 20.197], [5.574, 7.855, 19.716], [5.276, 5.562, 12.682], [0.327, 5.451, 21.721], [3.824, 2.644, 21.668], [9.074, 5.128, 19.912], [0.324, 7.89, 21.67], [5.573, 2.604, 19.712], [7.32, 2.643, 21.668], [7.324, 7.893, 21.673], [3.826, 0.204, 21.722], [5.235, 7.868, 12.017], [5.046, 6.251, 17.362], [9.603, 3.655, 15.618], [3.824, 4.015, 20.197], [0.324, 9.265, 20.2], [0.391, 1.37, 17.937], [5.775, 0.781, 16.457], [0.325, 2.642, 21.666], [7.323, 0.203, 21.727], [2.075, 2.605, 19.712], [7.359, 8.73, 18.096], [0.366, 3.873, 18.096], [3.825, 5.453, 21.724], [4.018, 0.496, 14.484], [9.073, 7.855, 19.716], [5.576, -0.121, 19.908], [10.432, 0.039, 16.435], [9.212, 8.877, 16.141], [5.573, 5.129, 19.909], [8.24, 6.181, 16.662], [7.324, 9.266, 20.202], [0.49, 6.757, 17.401], [2.076, 6.6, 21.296], [5.474, 2.427, 17.577], [0.224, 5.183, 13.862], [6.109, 0.669, 14.206], [9.073, -0.121, 19.913], [2.201, 3.947, 15.788], [5.575, 1.35, 21.296], [7.002, 5.005, 14.151], [9.074, 1.351, 21.297], [5.574, 6.6, 21.298], [7.323, 5.454, 21.722], [3.762, 3.89, 17.991], [0.726, 3.222, 14.551], [4.838, 8.658, 15.678], [0.325, 0.203, 21.722], [2.075, 1.352, 21.295], [7.359, 9.756, 13.995], [0.278, 9.208, 18.092], [1.9, 8.086, 17.562], [7.323, 4.016, 20.197], [4.472, 6.32, 14.393], [0.325, 4.016, 20.196], [3.574, 1.39, 17.51], [7.297, 3.316, 18.007], [8.877, 7.197, 13.952], [9.188, 7.618, 17.629], [2.077, 5.13, 19.905], [8.8, 5.559, 14.92], [3.82, 7.894, 21.667], [9.073, 2.604, 19.713], [3.832, 5.116, 16.307], [5.417, 3.814, 16.037], [2.119, 9.636, 16.17], [8.96, 8.972, 14.291], [0.631, 2.077, 12.869], [1.262, 1.57, 15.568], [4.899, 3.789, 13.587], [7.049, 2.375, 14.616], [1.984, -0.122, 14.118], [3.501, 9.019, 11.548], [3.949, -0.029, 16.342]]}, "run_times": ["melt and quench of 2 cells with the learned potential PET-MAD, 64 runs (154 atoms): 1,962 to 5,348 s each on 4 vCPUs (AMD EPYC, Intel Xeon).", "r²SCAN relaxation, 128 runs (154 atoms): 89 to 797 s each on 16 vCPUs (AMD EPYC, Intel Xeon).", "HSE06 single point, 4 runs (154 atoms): 390 to 873 s each on 16 vCPUs (AMD EPYC, Intel Xeon)."]}